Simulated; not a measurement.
{"formula": "BaLa2In2O7", "space_group": "P4_2/mnm", "property": "vacancy", "of": {"defect": "In vacancy", "charge": 0}, "method": {"name": "r²SCAN supercell, relaxed in a fixed cell", "program": "dft", "known_error": "In 25 pure metals the vacancy's energy was 0.3 eV from the measured one on average and up to 1.1 eV off, and five vacancies other than O's in compounds with a gap were 0.2 to 1.1 eV too low; no alloy or metallic compound was checked, and of magnetic compounds only two oxides, whose O vacancies were 0.3 and 0.9 eV too high."}, "notes": ["It is in a supercell of 192 atoms that repeats every 11.9 Å.", "In the compound the chemical potential of In is at most its element's, and wherever it is lower, the vacancy costs less by as much.", "Only the neutral defect was calculated, though in a crystal with a gap a charged one may cost less.", "The remaining notes are on the crystal's structure and ground state.", "The gap in r²SCAN is typically 20 to 30% too narrow, by our tests."], "caution": "Some of these results are doubtful; see the notes after them.", "structure": {"cell": {"a": 5.942, "c": 20.798}, "sites": [["Ba", "4f", 0.2421, 0.2421, 0], ["La", "8j", 0.2257, 0.2257, 0.1846], ["In", "8j", 0.2424, 0.2424, 0.3989], ["O", "4e", 0, 0, 0.0914], ["O", "4e", 0, 0, 0.3679], ["O", "4g", 0.2969, 0.7031, 0], ["O", "8h", 0, 0.5, 0.1131], ["O", "8j", 0.3136, 0.3136, 0.29]], "relaxed_in": "r²SCAN", "starting_structure": "a measured one from the Crystallography Open Database"}, "values": {"formation_energy_with_its_atom_put_in_its_element_eV": 8.09, "the_same_with_no_atom_moved_eV": 9.73, "element_as": "tetragonal In (space group I4/mmm)", "change_of_net_moment_muB": 1.0}, "ground_state": {"method": "r²SCAN", "program": "dft", "energy_above_hull_meV_per_atom": 0, "magnetic_order": "none"}, "notes_on_the_results": {"notes": ["Relaxing moves the nearest atoms: 6 O by between 0.41 Å inwards and 0.16 Å outwards. That counts only the distance from the site, and the whole move is up to 1.12 Å. The distances that shorten by 0.4 Å or more, to under 3.6 Å, are 1 Ba–O from 3.22 to 2.74 Å, 1 O–O from 3.18 to 1.33 Å, 1 La–O from 3.54 to 2.87 Å, 1 O–O from 4.27 to 3.45 Å and 1 O–O from 4.34 to 3.56 Å. One further O atom moves by 0.7 Å.", "The crystal's gap in r²SCAN is 3.27 eV, and the vacancy leaves 1.0 empty states in it, about 1.0 eV above the valence band. Its filled levels lie up to about 0.1 eV above the valence band.", "Many real oxides, nitrides and halides trap a hole on one or two anions beside a cation's vacancy, and a functional without exact exchange tends to spread it. So such a vacancy's empty levels may lie much deeper in the gap, and nothing here shows that it is a shallow acceptor.", "A learned potential (PET-OMat) gave DFT its first guess, and found no other low minimum by pushing the atoms around this vacancy. Eight further starting structures for DFT had a new bond between two of the vacancy's anions, or one anion moved into the empty site. One of the second kind gave the lowest form. Also relaxed: the same site from a starting structure with bonded anions, 0.43 eV higher (its largest move is O's 1.74 Å and its shortest new contact is O–O at 1.40 Å); the same site from a starting structure with bonded anions, 0.47 eV higher (its largest move is O's 1.00 Å and its shortest new contact is O–O at 1.34 Å); the same site from a starting structure with an anion in the empty site, 0.50 eV higher (its largest move is O's 1.73 Å and its shortest new contact is O–O at 1.40 Å); the same site from a starting structure with bonded anions, 0.65 eV higher; the same site from a starting structure with bonded anions, 0.70 eV higher; the same site from its first guess, 0.71 eV higher."]}, "run_times": {"this_property": ["Choice of a supercell: 2 s on 16 vCPUs (AMD EPYC).", "The learned potential PET-OMat, relaxations of a supercell with a vacancy (191 atoms, 1 defect position): 3.9 min on 16 vCPUs (AMD EPYC).", "r²SCAN relaxation in a fixed cell, 17 runs (4 k-points): from 2.4 min (191 atoms, 6 steps) to 16 min (191 atoms, spin-polarised, 11 steps) on 16 vCPUs (Intel Xeon), summing to 2.4 h.", "r²SCAN single point, 23 runs: from 11 s (48 atoms, 32 k-points) to 7.6 min (191 atoms, 8 k-points, spin-polarised) on 16 vCPUs (Intel Xeon), summing to 1.7 h.", "r²SCAN single point (48 atoms, 16 k-points): 25 s on 4 vCPUs (Intel Xeon 6975P-C).", "Together these used 66 vCPU-hours.", "Its runs, timed or not, include those on the perfect crystal, but not any shared ones behind its element's energy."]}}